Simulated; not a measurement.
{"formula": "KF", "space_group": "Fm-3m", "property": "the optical frequencies, with the atoms that move in each", "method": {"name": "lattice dynamics at Γ, starting from the crystal as relaxed in rev-vdW-DF2", "program": "VASP 6.6.1", "run_in": "rev-vdW-DF2", "as_run": ["VASP calculated the vibrations at Γ from displacements in rev-vdW-DF2, for the relaxed crystal."], "in_general": "The harmonic frequencies at the zone centre of the primitive cell are calculated in the ground state's own method and magnetic order, for a metal or an insulator. They leave out the longitudinal shift, anharmonicity and the rest of the zone, so they can't show that a crystal is stable. Against 15 or more crystals' measurements, r²SCAN's and HSE06's highest frequency was typically 2 or 3% off, more if soft. Our DFT code gives the force constants, or VASP the forces on displaced atoms, from which our own scripts take them. The scripts impose the crystal's symmetry and the acoustic sum rule, and find the modes."}, "notes": ["VASP calculated the vibrations at Γ from displacements in rev-vdW-DF2, for the relaxed crystal."], "structure": {"cell": {"a": 5.335}, "sites": [["K", "4a", 0, 0, 0], ["F", "4b", 0.5, 0.5, 0.5]], "relaxed_in": "rev-vdW-DF2", "starting_structure": "a measured one from the Crystallography Open Database"}, "values": {"lowest_optical_vibration_at_Γ_in_cm⁻¹": 189, "highest_vibration_at_Γ_without_the_longitudinal_shift_in_cm⁻¹": 189}, "notes_on_the_results": {"notes": ["Optical vibrations at Γ in cm⁻¹: 189 (×3). Its kinetic energy is 67% F and 33% K. In a polar crystal these are the transverse frequencies.", "Each element's frequency in cm⁻¹, if one of its atoms moved in every primitive cell, all in step, with the other atoms held, as a root mean square over sites and directions: K 108 and F 155. That leaves out the forces between an atom and its own copies, the nearest 3.8 Å away, so an atom that moved alone could be far faster. The root mean square of all the frequencies at Γ, with the three acoustic ones as zero, is 134 cm⁻¹."]}, "run_times": {"this_calculation": ["VASP, rev-vdW-DF2 forces in one displaced cell for Γ phonons, 2 runs (2 atoms, 6×6×6 k-mesh): 15 to 19 s each on 16 vCPUs."]}}